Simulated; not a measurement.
{"formula": "BaNiO3", "space_group": "P6_3/mmc", "property": "surface energy and band edges", "of": {"face": "(1 1 -2 0)", "termination": "O, with BaNiO at 1.25 Å beneath it as cut"}, "method": {"name": "r²SCAN+U (U = 2.4 eV on Ni) on a slab, with HSE06 for the band edges that are marked so", "program": "dft", "known_error": "In our tests on ten faces, ionisation energies were on average 0.4 eV off in HSE06 and 0.8 in r²SCAN, and up to 1.1 and 1.7 too low (MgO), and seven faces' affinities 0.3 and 0.4 eV off on average, and up to 0.9 and 1.2; the surface energy is untested. No slab in those tests had a U."}, "notes": ["The band edges are the crystal's own, and leave out the face's states in the gap.", "The cut breaks 34.2 Ba–O (2.83 to 3.01 Å) bonds per nm², for the two new faces together.", "With a U, the d or f electrons at a face may have several states, and no other was sought.", "The slab is bare and stoichiometric. A learned potential (PET-OMat) chose its cut and starting positions, from which r²SCAN+U relaxed it, with its middle held. A reconstruction may have been missed.", "The remaining notes are on the crystal's structure and ground state.", "In a compound of low-spin Fe, Co or Ni without moments, the gap in r²SCAN+U can be too wide as well as too narrow."], "caution": "Some of these results are doubtful; see the notes after them.", "values": {"surface_energy_J_per_m2": 1.04, "ionisation_energy_eV": 6.1, "electron_affinity_eV": 4.15, "ionisation_energy_hse06_eV": 6.99, "electron_affinity_hse06_eV": 3.75, "gap_at_face_eV": 1.3, "filled_surface_states_above_valence_top_eV": 0.65, "tensile_surface_stress_averaged_over_directions_N_per_m": -0.2, "outer_atoms_move_out_from_slab_middle_A": {"O": -0.14}}, "structure": {"cell": {"a": 5.65, "c": 4.779}, "sites": [["Ba", "2c", "1/3", "2/3", 0.25], ["Ni", "2a", 0, 0, 0], ["O", "6h", 0.8531, 0.7062, 0.25]], "relaxed_in": "r²SCAN+U (U = 2.4 eV on Ni)", "starting_structure": "a calculated one from the Materials Project", "slab": {"atoms": 60, "thickness_A": 17.0, "surface_cell": {"a": 4.78, "b": 9.79, "gamma": 90.0}}}, "ground_state": {"method": "r²SCAN+U", "program": "dft", "energy_above_hull_meV_per_atom": 0, "magnetic_order": "none"}, "notes_on_the_results": {"notes": ["The band edges in HSE06 rest on its gap for the crystal, of 3.24 eV. If this gap lies between the filled and the empty d levels of Ni, HSE06 may overstate it, since in pyrite it sets such levels over 1 eV farther apart than GW does (Zhang and Jiang, 2021, Front. Chem. 9, 747972).", "The remaining notes are on the crystal's structure and ground state.", "The crystal's relaxation began in space group P6_3mc with 10 atoms in the primitive cell, and ended within 0.03 Å of the higher symmetry of space group P6_3/mmc."]}, "run_times": {"this_property": ["The learned potential PET-OMat, first guess at the structure, which DFT may not use (10 atoms): 10 s on 4 vCPUs (Intel Xeon).", "The learned potential PET-OMat, screening and relaxations of candidate slabs, 3 runs (at most 128 atoms): from 71 s (1 face) to 4.3 min (12 faces) on 16 vCPUs (Intel Xeon), summing to 7.3 min.", "r²SCAN+U relaxation in a fixed cell, 4 runs (cell with vacuum): from 1.8 min (30 atoms, 12 k-points, 5 steps) to 5.5 min (60 atoms, 8 k-points, 5 steps) on 16 vCPUs (AMD EPYC), summing to 13 min.", "r²SCAN+U relaxation in a fixed cell, 2 runs (100 atoms, cell with vacuum): 64 min (16 k-points, 5 steps) and 2.4 h (4 k-points, 10 steps) on 32 vCPUs (AMD EPYC).", "r²SCAN+U single point, 6 runs: from 8 s (10 atoms, 135 k-points) to 88 s (40 atoms, 6 k-points, cell with vacuum) on 4 vCPUs (AMD EPYC), summing to 4.0 min.", "r²SCAN+U single point, 6 runs: from 58 s (50 atoms, 20 k-points, cell with vacuum) to 5.7 min (80 atoms, 8 k-points, cell with vacuum) on 16 vCPUs, summing to 15 min.", "r²SCAN+U single point, 2 runs (cell with vacuum): 29 min (100 atoms, 25 k-points) and 37 min (80 atoms, 50 k-points) on 32 vCPUs (Intel Xeon).", "r²SCAN+U single point with band energies, 2 runs (cell with vacuum): 2.4 min (50 atoms, 20 k-points, bands at 28 k-points) and 3.1 min (60 atoms, 15 k-points, bands at 18 k-points) on 16 vCPUs (AMD EPYC).", "r²SCAN+U single point with band energies (10 atoms, 80 k-points, bands at 1 k-point): 4 s on 4 vCPUs (AMD EPYC).", "HSE06 single point with band energies (10 atoms, 80 k-points, bands at 2 k-points): 39 s on 16 vCPUs (AMD EPYC).", "HSE06 single point, 2 runs (cell with vacuum): 1.9 min (30 atoms, 9 k-points) and 21 min (40 atoms, 6 k-points) on 16 vCPUs (AMD EPYC).", "r²SCAN+U relaxation in a fixed cell, with its SCF unconverged (100 atoms, 4 k-points, cell with vacuum): 13 min on 16 vCPUs (AMD EPYC).", "r²SCAN+U relaxation in a fixed cell, unfinished (160 atoms, 16 k-points, cell with vacuum): 45 s on 32 vCPUs (AMD EPYC).", "Together these used 167 vCPU-hours.", "These runs were for 4 cuts of its faces together."]}}